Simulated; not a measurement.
{"formula": "Zr5Co4Ru", "space_group": "P4/mmm", "property": "orbital make-up of the electronic states", "method": {"name": "r²SCAN, with Löwdin's projections of the states", "program": "our DFT code", "known_error": "In our tests on 61 crystals, our DFT code and VASP agreed within 0.05 eV on a centre and 1 point on a share nine times in ten, but another choice of orbitals often changes a share by 10 to 60% of itself, and typically moves a centre by 0.1 eV, or by 0.3 for an early metal's d and 0.7 for a metal's p."}, "notes": ["Our DFT code projects the states on free atoms' orbitals, made orthogonal by Löwdin's method, and our own script averages over energy, so counts and shares are approximate.", "A shell's centre is the mean energy of the middle 80% of its filled states, over all its element's atoms, and its marks are the means around their 10% and 90% points. Its count includes its share of the bonds, so a formally empty shell has one too.", "Energies are from the Fermi level, and states are counted down to −12 eV, or −17 for Zr 4d. A shell may have gaps between its marks, so its centre is a mean and needn't be a level. Weight in a distant band can pull a mark far out, and the centre too.", "Densities of states are of both spins, and are converged to about 5%, except beside narrow peaks and in dips. Those at the Fermi level are averaged over about 0.1 eV, so beside a steep edge they take in its tail.", "The rest of the states lies in shells that aren't named, such as most elements' outer s, or in no orbital, as between the atoms. Most metals' empty p shells aren't projected on, so their neighbours' counts and shares take in part of that weight.", "The remaining notes are on the crystal's structure and ground state.", "r²SCAN puts the magnetic metals Cr, Fe and Co too low in energy beside many of their compounds, so one that has been made can seem unstable, most of all where that element is among its competing phases.", "r²SCAN can give a metal moments that are too large, or that the real one lacks, and can choose the wrong order."], "values": {"filled_shells": {"Zr 4d": {"electrons_per_atom": 3.1, "centre_eV": -2.47, "lower_mark_eV": -4.2, "upper_mark_eV": -0.6}, "Co 3d": {"electrons_per_atom": 7.7, "centre_eV": -2.45, "lower_mark_eV": -3.8, "upper_mark_eV": -1.3}, "Ru 4d": {"electrons_per_atom": 7.4, "centre_eV": -2.71, "lower_mark_eV": -4.1, "upper_mark_eV": -1.4}}, "states_at_the_fermi_level_per_eV_per_atom": 0.53, "mean_states_per_eV_per_atom_in_ranges_from_the_fermi_level": {"−1.5 to 0 eV": 0.77, "−0.3 to 0 eV": 0.51, "0 to 0.3 eV": 0.54, "0 to 1.5 eV": 0.95}, "shares_at_the_fermi_level_percent": {"Zr 4d": 60, "Co 3d": 16, "Ru 4d": 5, "the rest": 19}, "states_at_the_fermi_level_per_eV_per_atom_of_its_element": {"Zr 4d": 0.63, "Co 3d": 0.2, "Ru 4d": 0.28}}, "structure": {"cell": {"a": 3.22, "c": 16.101}, "sites": [["Zr", "1a", 0, 0, 0], ["Zr", "2g", 0, 0, 0.199], ["Zr", "2g", 0, 0, 0.3977], ["Co", "2h", 0.5, 0.5, 0.0991], ["Co", "2h", 0.5, 0.5, 0.2987], ["Ru", "1d", 0.5, 0.5, 0.5]], "relaxed_in": "r²SCAN", "starting_structure": "a calculated one from the Alexandria database"}, "ground_state": {"method": "r²SCAN", "program": "our DFT code", "energy_above_hull_meV_per_atom": 4, "magnetic_order": "ferromagnetic"}, "notes_on_the_results": {"notes": ["Within 1.5 eV of the Fermi level the density of states, per eV and atom and averaged over about 0.1 eV, is highest (1.96) at +1.30 eV. Within 1.5 eV of the Fermi level it is lowest (0.45) at −0.65 eV."]}, "run_times": {"this_property": ["Our DFT code, r²SCAN single point with density of states (10 atoms, 363 k-points, 1,600-point k-mesh for the density of states, spin-polarised): 66 s on 16 vCPUs (Intel Xeon)."]}}